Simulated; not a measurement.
{"formula": "C3H4N3ORbS3", "space_group": "P-1", "property": "spin–orbit splittings at the band edges", "method": {"name": "r²SCAN with spin–orbit coupling", "program": "dft", "known_error": "In our tests on 11 semiconductors with no atom heavier than tellurium, r²SCAN's split-off energies were typically 5% under the measured ones (in Carrier and Wei, arXiv:cond-mat/0403409), while its gaps are usually too narrow, and its spin splittings have had only one test against measurement (Sakano et al., arXiv:1205.3005)."}, "notes": ["The bands, and so the gap, were made self-consistent with spin–orbit coupling, with no atom moved.", "The crystal has an inversion, which with time reversal keeps every level twofold, so no band's spins are split.", "Coordinates of k are in the reciprocal axes of the conventional cell.", "The remaining notes are on the crystal's structure and ground state.", "The gap in r²SCAN+rVV10 is typically 20 to 30% too narrow, by our tests."], "structure": {"cell": {"a": 7.169, "b": 10.489, "c": 11.592, "alpha": 76.45, "beta": 81.18, "gamma": 89.8}, "sites": [["Rb", "2i", 0.2042, 0.3758, 0.4188], ["Rb", "2i", 0.2426, 0.5739, 0.0521], ["C", "2i", 0.0825, 0.2368, 0.0999], ["C", "2i", 0.1889, 0.0326, 0.0598], ["C", "2i", 0.2258, 0.0204, 0.5231], ["C", "2i", 0.2698, 0.2394, 0.9187], ["C", "2i", 0.3253, 0.8141, 0.4823], ["C", "2i", 0.4055, 0.0209, 0.34], ["O", "2i", 0.0252, 0.604, 0.303], ["O", "2i", 0.4788, 0.4, 0.1836], ["N", "2i", 0.0874, 0.1027, 0.1301], ["N", "2i", 0.1719, 0.305, 0.9931], ["N", "2i", 0.2394, 0.886, 0.5562], ["N", "2i", 0.2787, 0.1053, 0.9533], ["N", "2i", 0.3127, 0.0873, 0.4153], ["N", "2i", 0.4057, 0.8854, 0.3732], ["H", "2i", 0.017, 0.051, 0.2127], ["H", "2i", 0.0628, 0.6951, 0.2923], ["H", "2i", 0.0994, 0.3911, 0.7215], ["H", "2i", 0.1756, 0.8357, 0.6405], ["H", "2i", 0.3538, 0.0553, 0.8955], ["H", "2i", 0.426, 0.5584, 0.7851], ["H", "2i", 0.4767, 0.8349, 0.3146], ["H", "2i", 0.5002, 0.3053, 0.2035], ["S", "2i", 0.0408, 0.6866, 0.8011], ["S", "2i", 0.1032, 0.0946, 0.6236], ["S", "2i", 0.2041, 0.8705, 0.102], ["S", "2i", 0.3309, 0.6501, 0.5237], ["S", "2i", 0.3858, 0.3167, 0.7818], ["S", "2i", 0.4714, 0.9046, 0.7948]], "relaxed_in": "r²SCAN+rVV10", "starting_structure": "a measured one from the Crystallography Open Database"}, "values": {"r²SCAN_gap_without_the_coupling_eV": 2.47, "r²SCAN_gap_with_the_coupling_eV": 2.47, "valence_top_at": "zone-boundary point k = (0.5, 0.5, 0.5)", "conduction_bottom_at": "zone-boundary point k = (0.5, 0.5, 0.5)", "valence_spin_splitting_meV": 0, "valence_spin_splitting_coefficient_α_eV_Å": 0, "conduction_spin_splitting_meV": 0, "conduction_spin_splitting_coefficient_α_eV_Å": 0}, "ground_state": {"method": "r²SCAN+rVV10", "program": "dft", "energy_above_hull_meV_per_atom": 77, "magnetic_order": "none"}, "notes_on_the_results": {"notes": ["Without the coupling, neither edge is a threefold level that lies clear of the other bands, so no split-off energy is given."]}, "run_times": {"this_property": ["r²SCAN single point, 2 runs (60 atoms): 9 s (12 k-points) and 29 s (54 k-points) on 16 vCPUs (AMD EPYC).", "r²SCAN single point with band energies, 3 runs (60 atoms, 12 k-points): from 17 s (bands at 15 k-points) to 41 s (bands at 82 k-points) on 16 vCPUs (AMD EPYC), summing to 88 s.", "r²SCAN+SOC single point with band energies (60 atoms, 12 k-points, with a search for the band edges over many further k-points): 40 s on 16 vCPUs (AMD EPYC).", "Together these used 44 vCPU-minutes."]}}